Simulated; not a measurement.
{"formula": "Mn5Rh6In", "space_group": "Immm", "property": "electric field gradients and quadrupole couplings", "method": {"name": "r²SCAN", "program": "dft", "known_error": "In our tests on 74 crystals, none a known magnet or with a U, 83 quadrupole couplings lay typically 10% from the measured ones, but small ones can be far off, and in four salts with nearly degenerate d orbitals Fe's Mössbauer splittings were mostly 1.6 to 3 times too large."}, "notes": ["The gradients are for atoms at rest. Vzz is the tensor's principal value of largest size. A coupling is the size of eQVzz/h, for the isotope's tabulated quadrupole moment Q (Stone, IAEA, INDC(NDS)-0833, 2021). A site's number counts its element's sites in the structure's order.", "Spin–orbit coupling is left out, which can move the gradients at and beside In. In our tests it moved some heavy elements' by next to nothing, and Bi's in Bi₂Se₃ by over half.", "The gradients are those of the magnetic state, whose order, uneven filling of the orbitals or slight distortion can give a site a gradient or an asymmetry that the structure's symmetry forbids. Where it makes a site's atoms differ, the largest is given. An NQR line leaves out the hyperfine field of that order, which would split it.", "The remaining notes are on the crystal's structure and ground state.", "r²SCAN can give a metal moments that are too large, or that the real one lacks, and can choose the wrong order.", "r²SCAN's large moments on Mn made several metals' volumes over 5% too large in our tests."], "structure": {"cell": {"a": 4.292, "b": 6.233, "c": 12.945}, "sites": [["Mn", "2a", 0, 0, 0], ["Mn", "4i", 0, 0, 0.3346], ["Mn", "4j", 0.5, 0, 0.1675], ["Rh", "4h", 0, 0.2602, 0.5], ["Rh", "8l", 0, 0.243, 0.1705], ["In", "2d", 0.5, 0, 0.5]], "relaxed_in": "r²SCAN", "starting_structure": "a calculated one from the Alexandria database"}, "values": {"sites": {"Mn1": {"Vzz_1e21_V_per_m2": 1.59, "asymmetry": 0.45, "isotope": "55Mn", "quadrupole_coupling_size_MHz": 12.7, "highest_NQR_line_MHz": 3.66}, "Mn2": {"Vzz_1e21_V_per_m2": 1.02, "asymmetry": 0.2, "isotope": "55Mn", "quadrupole_coupling_size_MHz": 8.11, "highest_NQR_line_MHz": 2.41}, "Mn3": {"Vzz_1e21_V_per_m2": 0.41, "asymmetry": 0.62, "isotope": "55Mn", "quadrupole_coupling_size_MHz": 3.3, "highest_NQR_line_MHz": 0.931}, "Rh1": {"Vzz_1e21_V_per_m2": -2.39, "asymmetry": 0.04}, "Rh2": {"Vzz_1e21_V_per_m2": -0.71, "asymmetry": 0.41}, "In": {"Vzz_1e21_V_per_m2": -1.96, "asymmetry": 0.75, "Vzz_axis": "along a", "isotope": "115In", "quadrupole_coupling_size_MHz": 36.5, "highest_NQR_line_MHz": 5.8}}}, "ground_state": {"method": "r²SCAN", "program": "dft", "energy_above_hull_meV_per_atom": 6, "magnetic_order": "antiferromagnetic"}, "notes_on_the_results": {"notes": ["By Löwdin's projections, In's p orbital along the axis of Vzz holds 0.85 electrons, and the two across it 0.84 each on average. These counts move charge from anions to cations, so they compare only between sites with like neighbours, and to about 0.03 electron. In our tests an imbalance of under 0.2 electron followed the gradient poorly.", "At Mn1, Mn2, Mn3, Rh1 and Rh2, a coarser mesh of k-points may change the gradient by up to a quarter, or by 0.04 × 10²¹ V/m² where it is small."]}, "run_times": {"this_property": ["r²SCAN single point with electric field gradients, 2 runs (24 atoms, spin-polarised): 35 s (270 k-points) and 2.2 min (576 k-points) on 16 vCPUs.", "r²SCAN single point (24 atoms, 270 k-points, spin-polarised): 53 s on 16 vCPUs (AMD EPYC).", "Together these used 59 vCPU-minutes."]}}